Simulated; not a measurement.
{"formula": "Li4Cu2GaGe", "space_group": "P-4m2", "property": "plasma frequency and Fermi velocity", "method": {"name": "r²SCAN", "program": "The DFT code and BoltzTraP2 26.3.1", "known_error": "In our tests on 28 metals, its plasma frequencies missed the measured ones by 13% in the median and were mostly too high, most of all in the magnets Fe and FeSn, at 1.7 and 2.6 times the measured."}, "notes": ["BoltzTraP2 interpolated the bands from 189 irreducible k-points. The sums over the Fermi surface are at 300 K, without spin–orbit coupling. The plasma frequency is Drude's, unscreened. All electrons are taken to have one mean free path λ, which isn't calculated. Correlations that make electrons heavier are left out."], "values": {"plasma_frequency_eV": 6.53, "rms_fermi_velocity_1e5_m_per_s": 9.0, "resistivity_times_mean_free_path_1e-16_ohm_m2": 10.7, "lowest_plasma_frequency_eV": 5.84, "highest_plasma_frequency_eV": 6.85, "resistivity_times_mean_free_path_along_best_axis_1e-16_ohm_m2": 9.72, "resistivity_times_mean_free_path_along_worst_axis_1e-16_ohm_m2": 13.6}, "structure": {"cell": {"a": 4.185, "c": 5.956}, "sites": [["Li", "1a", 0, 0, 0], ["Li", "1c", 0.5, 0.5, 0.5], ["Li", "2g", 0, 0.5, 0.2537], ["Cu", "2g", 0, 0.5, 0.7453], ["Ga", "1b", 0.5, 0.5, 0], ["Ge", "1d", 0, 0, 0.5]], "relaxed_in": "r²SCAN", "starting_structure": "a calculated one from the Open Quantum Materials Database"}, "ground_state": {"method": "r²SCAN", "program": "dft", "energy_above_hull_meV_per_atom": 6, "magnetic_order": "none"}, "notes_on_the_results": {"notes": ["The plasma frequency is 6.85 eV in the ab plane and 5.84 along c, with a root mean square of 6.53. On their own k-mesh, these sums have 0.26 states per eV and atom at the Fermi level.", "The resistivity times λ is 9.72 × 10⁻¹⁶ Ω m² in the ab plane and 13.6 along c, with a harmonic mean of 10.7."]}, "run_times": {"this_property": ["r²SCAN single point with band energies, 2 runs (8 atoms, 490 k-points): 15 s (bands at 84 k-points) and 17 s (bands at 189 k-points) on 4 vCPUs (Intel Xeon).", "r²SCAN single point with band energies (8 atoms, 490 k-points, bands at 320 k-points): 10 s on 16 vCPUs (Intel Xeon).", "BoltzTraP2, band interpolation and Boltzmann transport, 2 runs (8 atoms, 4 bands): 11 s (84 irreducible k-points) and 14 s (189 irreducible k-points) on 4 vCPUs (Intel Xeon).", "Together these used 6.5 vCPU-minutes."]}}